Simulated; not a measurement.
{"formula": "AuGa2", "space_group": "Fm-3m", "property": "the elastic constants, and the bulk, shear and Young's moduli", "method": {"name": "small strains, starting from the crystal as relaxed in rev-vdW-DF2", "program": "VASP 6.6.1", "run_in": "rev-vdW-DF2", "as_run": ["VASP strained the relaxed crystal, in rev-vdW-DF2."], "in_general": "The cell is strained slightly along each independent direction, its atoms are relaxed, and the elastic constants are read from the stresses, in the ground state's own method and magnetic order. The moduli are Hill's means for a dense polycrystal at 0 K. They say how a perfect crystal gives at first, and nothing of when it yields or breaks. Our DFT code, VASP or ABINIT gives the forces and stresses, and our own scripts fit the constants to them. Outside our DFT code they also relax the atoms, and they correct VASP's stress for its cutoff."}, "notes": ["VASP strained the relaxed crystal, in rev-vdW-DF2."], "values": {"bulk_modulus_in_GPa": 70, "shear_modulus_in_GPa": 16, "Young's_modulus_in_GPa": 46}, "structure": {"cell": {"a": 6.183}, "sites": [["Au", "4a", 0, 0, 0], ["Ga", "8c", 0.25, 0.25, 0.25]], "relaxed_in": "rev-vdW-DF2", "starting_structure": "a measured one from the Crystallography Open Database"}, "notes_on_the_results": {"notes": ["Elastic constants in GPa (atoms relaxed under strains of about 2%): C₁₁ = 84.1, C₁₂ = 62.5, C₄₄ = 21.7.", "A polycrystal, by Hill's mean: bulk modulus 69.7 GPa, shear modulus 16.4 GPa, Young's modulus 45.6 GPa, Poisson's ratio 0.39."]}, "run_times": {"this_calculation": ["The learned potential PET-OMat, finite-difference Hessian to precondition DFT's relaxation, 2 runs (3 atoms): 9 to 11 s each on 4 vCPUs (AMD EPYC).", "VASP, rev-vdW-DF2 relaxation in a fixed cell for the elastic constants, 2 runs (3 atoms, 17×17×17 k-mesh): 3.3 min (2 steps) and 5.0 min (3 steps) on 16 vCPUs (AMD EPYC).", "Together these used 2.3 vCPU-hours."]}}